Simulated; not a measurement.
{"formula": "CaPt2GaAl", "space_group": "I-4m2", "property": "relaxed structure and formation energy", "method": {"name": "r²SCAN", "program": "our DFT code", "known_error": "On alloys and other crystals with few anions or none in our tests, it missed measured formation enthalpies by 0.05 eV per atom and volumes by 1.5% on average. Its competing phases and elements may have used any of our builds. Put on one zero, their energies agreed within 0.13 meV per atom in nine of ten, but about one magnetic run in fifty ended in another state."}, "notes": ["A learned potential took the relaxation's first steps, and DFT finished it. No distortion of lower symmetry was looked for, except any that an order of spins or orbitals brings, so the crystal may be unstable against one.", "The values with spin–orbit coupling rest on a further run, with no atom moved. All the others leave it out. In our tests on six compounds, our DFT code and VASP differed by 0.01 eV per atom on average in the coupling's effect on the formation energy.", "The hull is built from a list of measured and predicted phases of these elements, in the same method. Most of those were relaxed by a learned potential and then loosely by DFT, which in a few left the potential's cell as it was.", "In our tests the cohesive energies of 22 transition metals missed by 0.4 eV per atom on average, and a compound carries its elements' errors in proportion.", "The states at the Fermi level are averaged over about 0.1 eV.", "The formation energy is relative to fcc Ca, fcc Pt, α-Ga and fcc Al.", "Our list of phases has no other structure of this formula, so none was compared."], "structure": {"cell": {"a": 4.092, "c": 11.245}, "sites": [["Ca", "2a", 0, 0, 0], ["Pt", "4e", 0, 0, 0.3803], ["Ga", "2c", 0, 0.5, 0.25], ["Al", "2d", 0, 0.5, 0.75]], "relaxed_in": "r²SCAN", "before_relaxation": {"source": "a calculated one from the Alexandria database", "space_group": "I-4m2", "cell": {"a": 4.132, "c": 11.311}, "sites": [["Ca", "2a", 0, 0, 0], ["Pt", "4e", 0, 0, 0.3801], ["Ga", "2c", 0, 0.5, 0.25], ["Al", "2d", 0, 0.5, 0.75]]}}, "values": {"formation_energy_eV_per_atom": -1.002, "energy_above_hull_meV_per_atom": 35, "cohesive_energy_eV_per_atom": 4.98, "band_gap_eV": 0.0, "states_at_fermi_level_per_eV_per_atom": 0.4, "unenhanced_sommerfeld_coefficient_mJ_per_K2_per_mol_of_atoms": 0.94, "density_g_per_cm3": 9.29, "volume_Å3_per_atom": 18.83, "magnetic_order": "none", "formation_energy_with_spin_orbit_eV_per_atom": -0.982, "band_gap_with_spin_orbit_eV": 0.0, "states_at_fermi_level_with_spin_orbit_per_eV_per_atom": 0.4, "dimensions_of_bonding": 3, "is_polar": false, "nearest_neighbours_Å": {"Pt–Al": 2.52, "Pt–Ga": 2.52, "Ca–Pt": 3.19}, "neighbours": {"Ca": "8 Pt at 3.19 Å, 4 Ga at 3.48 Å and 4 Al at 3.48 Å", "Pt": "2 Ga at 2.52 Å, 2 Al at 2.52 Å, 1 Pt at 2.69 Å and 4 Ca at 3.19 Å", "Ga": "4 Pt at 2.52 Å, 4 Al at 2.89 Å and 4 Ca at 3.48 Å [distorted cuboctahedron]", "Al": "4 Pt at 2.52 Å, 4 Ga at 2.89 Å and 4 Ca at 3.48 Å [distorted cuboctahedron]"}, "lowest_mixture_of_other_formulas": [{"formula": "CaPtGa", "space_group": "Pnma", "share_of_atoms": 0.6, "formation_energy_eV_per_atom": -0.989, "structure_is_from": "the Materials Project"}, {"formula": "PtAl", "space_group": "P2_13", "share_of_atoms": 0.4, "formation_energy_eV_per_atom": -1.11, "structure_is_from": "the Materials Project"}], "energy_above_that_mixture_meV_per_atom": 35}, "notes_on_the_results": {"notes": ["No lower state came from starting with parallel spins."]}, "run_times": {"relaxation_and_ground_state": ["The learned potential PET-MAD, first guess at the structure, which DFT may not use (5 atoms): 11 s on 4 vCPUs (AMD EPYC).", "Our DFT code, r²SCAN single point, 5 runs (5 atoms): from 8 s (100 k-points, spin-polarised) to 14 s (864 k-points) on 4 vCPUs (AMD EPYC), summing to 54 s.", "Our DFT code, r²SCAN relaxation, 2 runs (5 atoms, 5 steps): 12 s (400 k-points) and 18 s (864 k-points) on 4 vCPUs (AMD EPYC).", "Our DFT code, r²SCAN single point with band energies (5 atoms, 512 k-points, bands at 187 k-points): 21 s on 4 vCPUs (AMD EPYC).", "Our DFT code, r²SCAN single point with density of states (5 atoms, 243 k-points, 1,944-point k-mesh for the density of states): 15 s on 4 vCPUs (AMD EPYC).", "Our DFT code, r²SCAN+SOC single point with density of states (5 atoms, 243 k-points, 1,944-point k-mesh for the density of states): 16 s on 16 vCPUs (AMD EPYC).", "Together these used 13 vCPU-minutes."]}}